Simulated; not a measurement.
{"formula": "ZrVO4", "space_group": "C2/m", "property": "surface energy and band edges", "of": {"face": "(0 0 1)", "termination": "O, with O at 1.45 Å and ZrV at 1.62 Å beneath it as cut"}, "method": {"name": "r²SCAN+U (U = 1 eV on V) on a slab, with HSE06 for the band edges that are marked so", "program": "dft", "known_error": "Magnets with a gap are untested, and on ten faces of other crystals ionisation energies were on average 0.8 eV too low in r²SCAN and 0.4 eV off in HSE06, and up to 1.7 and 1.1 too low. No slab in those tests had a U."}, "notes": ["The slab was started in the crystal's magnetic order, and no other was tried at the face.", "The band edges are the crystal's own, and leave out the face's states in the gap.", "The moments are sizes, for each element's outermost atoms, however deep those lie. Each is within a sphere whose radius is about 0.4 of its atom's shortest bond, so a change in that bond at the face changes the value by that alone.", "The cut breaks 8.1 Zr–O (2.11 Å) bonds per nm², for the two new faces together.", "In the slab's middle, the orbitals that have a U started from the crystal's own filling. Near its faces they went on from a thinner slab's, which had started from that too. The free atoms were slightly shaken. The outer ions' other fillings weren't searched, and one may lie lower.", "The slab is bare and stoichiometric. A learned potential (PET-OMat) chose its cut and starting positions, from which r²SCAN+U relaxed it, with its middle held. A reconstruction may have been missed.", "The remaining notes are on the crystal's structure and ground state.", "r²SCAN+U can choose the wrong magnetic order, or give one to a crystal that really has none.", "A U can give moments to a compound with one d electron that really has none, as it does the metal SrVO₃, and VO₂, whose ions really pair."], "caution": "Some of these results are doubtful; see the notes after them.", "values": {"surface_energy_J_per_m2": 0.89, "ionisation_energy_eV": 6.44, "electron_affinity_eV": 4.94, "ionisation_energy_hse06_eV": 7.57, "electron_affinity_hse06_eV": 4.46, "gap_at_face_eV": 1.13, "filled_surface_states_above_valence_top_eV": 0.38, "tensile_surface_stress_averaged_over_directions_N_per_m": 0.8, "outer_atoms_move_out_from_slab_middle_A": {"O": 0.05}, "moment_within_spheres_of_topmost_atoms_μB": {"V": 0.7}, "their_moment_within_spheres_in_the_crystal_μB": {"V": 0.74}}, "structure": {"cell": {"a": 12.787, "b": 3.865, "c": 6.688, "beta": 107.46}, "sites": [["Zr", "4i", 0.1047, 0, 0.2123], ["V", "4i", 0.1951, 0, 0.7961], ["O", "4i", 0.0608, 0, 0.8799], ["O", "4i", 0.1284, 0, 0.5388], ["O", "4i", 0.2654, 0, 0.1387], ["O", "4i", 0.3448, 0, 0.7664]], "relaxed_in": "r²SCAN+U (U = 1 eV on V)", "starting_structure": "a calculated one from the Alexandria database", "slab": {"atoms": 72, "thickness_A": 19.1, "surface_cell": {"a": 3.87, "b": 12.79, "gamma": 90.0}}}, "ground_state": {"method": "r²SCAN+U", "program": "dft", "energy_above_hull_meV_per_atom": 56, "magnetic_order": "antiferromagnetic", "kind_of_order_is_decided_in_this_method": false}, "notes_on_the_results": {"notes": ["In HSE06 the crystal and the slab may have their open shells in different states, so its band edges are less sure.", "Another cut of this face, which the learned potential puts about as low or lower, wasn't calculated to the end or failed a check.", "The remaining notes are on the crystal's structure and ground state.", "Another structure of this formula, one from Alexandria in space group P2/c, lies 51 meV per atom below the crystal.", "The magnetic order is undecided, since the lowest states are too close to rank with confidence.", "The gap depends on the order: in r²SCAN+U and on the same k-points, another state, with a net moment of 1.0 μB per formula unit, has a gap that is 0.08 eV narrower."]}, "run_times": {"this_property": ["The learned potential PET-OMat, first guess at the structure, which DFT may not use (24 atoms): 14 s on 4 vCPUs (AMD EPYC).", "The learned potential PET-OMat, screening and relaxations of candidate slabs, 3 runs (at most 96 atoms): from 73 s (1 face) to 12 min (13 faces) on 16 vCPUs (AMD EPYC), summing to 16 min.", "r²SCAN+U relaxation in a fixed cell, 11 runs (spin-polarised): from 33 s (24 atoms, 42 k-points, 6 steps) to 19 min (96 atoms, 6 k-points, cell with vacuum, 22 steps) on 16 vCPUs (AMD EPYC), summing to 48 min.", "r²SCAN+U single point, 15 runs (spin-polarised): from 8 s (24 atoms, 42 k-points) to 3.6 min (96 atoms, 12 k-points, cell with vacuum) on 16 vCPUs (AMD EPYC), summing to 14 min.", "r²SCAN+U single point with band energies, 3 runs (spin-polarised, cell with vacuum): from 3.2 min (72 atoms, 12 k-points, bands at 26 k-points) to 5.4 min (120 atoms, 6 k-points, bands at 17 k-points) on 16 vCPUs (AMD EPYC), summing to 13 min.", "r²SCAN+U single point with band energies (24 atoms, 30 k-points, bands at 1 k-point, spin-polarised): 18 s on 4 vCPUs (AMD EPYC).", "HSE06 single point with band energies (24 atoms, 30 k-points, bands at 4 k-points, spin-polarised): 56 s on 16 vCPUs (AMD EPYC).", "HSE06 single point, 3 runs (spin-polarised, cell with vacuum): from 33 min (72 atoms, 2 k-points) to 52 min (48 atoms, 4 k-points) on 16 vCPUs (AMD EPYC), summing to 2.0 h.", "Together these used 56 vCPU-hours.", "These runs were for 4 cuts of its faces together."]}}